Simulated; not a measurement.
{"formula": "AgAlSe2", "space_group": "R-3m", "property": "band gap", "method": {"name": "HSE06, without phonons or spin–orbit coupling, but for the values that name the coupling", "program": "dft", "known_error": "In our tests on 80 compounds of Cu or Ag, HSE06 missed the measured gap by 0.35 eV on average, and was usually too narrow."}, "notes": ["HSE06's band edges were sought on its k-mesh, at points where the ground state's bands lie at or near their edges, and where its own levels pointed to a narrower gap. So a place that symmetry doesn't fix is usually taken from those bands, and is only rough.", "Coordinates of k are in the reciprocal axes of the conventional cell."], "values": {"band_gap_eV": 1.78, "gap_type": "indirect", "valence_top_at": "near k = (0, 0.14, 0.83)", "conduction_bottom_at": "Γ", "least_direct_gap_eV": 2.19, "least_direct_gap_at": "near k = (0, 0.02, 0.04)", "band_gap_with_spin_orbit_eV": 1.78}, "measured": ["Measured on AgAlSe2 (chalcopyrite, I-42d): band gap 2.55 eV.", "Measured on AgAlSe2 (I-42d): band gap 2.7 eV (powder, diffuse reflectance).", "Measured on AgAlSe2 (I-42d): band gap 2.55 eV."], "structure": {"cell": {"a": 3.737, "c": 22.996}, "sites": [["Ag", "3a", 0, 0, 0], ["Al", "3b", 0, 0, 0.5], ["Se", "6c", 0, 0, 0.1075]], "relaxed_in": "r²SCAN", "starting_structure": "a calculated one from the Alexandria database"}, "ground_state": {"method": "r²SCAN", "program": "dft", "energy_above_hull_meV_per_atom": 104, "band_gap_eV": 1.35, "magnetic_order": "none"}, "notes_on_the_results": {"notes": ["Spin–orbit coupling doesn't change the gap in r²SCAN on this structure, and so is taken not to change HSE06's.", "The remaining notes are on the crystal's structure and ground state.", "The crystal lies 104 meV per atom above another structure of this formula, a measured one (COD 1509160) in space group I-42d."]}, "run_times": {"this_property": ["HSE06 single point with band energies (4 atoms, 196 k-points, bands at 5 k-points): 16 s on 16 vCPUs (AMD EPYC).", "r²SCAN+SOC single point with band energies (4 atoms, 100 k-points, with a search for the band edges over many further k-points): 5 s on 16 vCPUs (AMD EPYC).", "Together these used 5.6 vCPU-minutes.", "Of these, the runs added for a study of the band edges with spin–orbit coupling (methods run: r²SCAN+SOC) used 80 vCPU-seconds.", "A calculation may also rest on runs that weren't added for it."]}}